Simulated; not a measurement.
{"formula": "ScB2", "space_group": "P6/mmm", "property": "relaxed structure and ground state", "method": {"name": "r²SCAN+D4", "program": "dft", "in_general": "The crystal is relaxed with density functional theory in a plane-wave PAW code, using r²SCAN+D4, with spin. That is r²SCAN, a meta-GGA functional, with the D4 correction for dispersion forces. DFT starts from a learned potential's guess (PET-MAD or PET-OMat) where that lies near the starting structure, and from the starting structure too where the guess goes far. A few collinear magnetic orders are tried wherever a moment survives, and the relaxation keeps the starting symmetry unless such an order lowers it. All this is at 0 K, for perfectly ordered crystals, without zero-point energy, spin–orbit coupling or a Hubbard U. D4 adds an attraction between pairs of atoms, whose strength goes by their elements, their numbers of neighbours and their estimated charges, and a term for triples. For many elements the pairs' strength can change abruptly with the number of neighbours, which put steps of up to 40 meV per atom in the energies of their measured crystals as we scaled the cells. Such steps turned up with Be, Na, Mg, K, Ca, Cr, Mn, Fe, Co, Ni, Rb, Sr, Tc, Ru, Pd, In, Sn, Cs, Ba, Eu, Re, Os, Tl and Pb, though seldom with some of them. Smaller ones, of up to about 7 meV per atom, also turned up with some of the other elements, most often Mo and W."}, "structure": {"cell": {"a": 3.133, "c": 3.508}, "sites": [["Sc", "1a", 0, 0, 0], ["B", "2d", "1/3", "2/3", 0.5]], "relaxed_in": "r²SCAN+D4", "starting_structure": "a measured one from the Crystallography Open Database", "before_relaxation": {"space_group": "P6/mmm", "cell": {"a": 3.15, "c": 3.52}, "sites": [["Sc", "1a", 0, 0, 0], ["B", "2d", "1/3", "2/3", 0.5]]}}, "values": {"volume_Å3_per_atom": 9.94, "density_g_per_cm3": 3.71, "formation_energy_eV_per_atom": -0.945, "band_gap_eV": 0.0, "magnetic_order": "none"}, "measured": ["Measured at an unlisted temperature: a = 3.150 Å and c = 3.520 Å (Inorganic Materials (USSR) 3, 1304, 1967; COD 1510831). The relaxed volume is 1.4% smaller."], "notes_on_the_results": {"notes": ["Relaxed ScB₂: space group P6/mmm, 3 atoms in the primitive cell, 9.94 Å³ per atom, 3.71 g/cm³", "Neighbours: Sc has 12 B at 2.52 Å and 8 Sc (6 at 3.13 and 2 at 3.51 Å). B has 3 B at 1.81 Å and 6 Sc at 2.52 Å.", "Formation energy: −0.945 eV per atom, from hcp Sc (space group P6_3/mmc, ferromagnetic in r²SCAN+D4, unlike the real metal; the moments lower it by about 40 meV per atom) and α-rhombohedral B (space group R-3m).", "Magnetism: no moments. No lower state came from starting with parallel spins.", "Band gap (r²SCAN+D4): none, so it is a metal. The density of states at the Fermi level, averaged over about 0.1 eV, is 0.28 per eV per atom."]}, "run_times": {"this_calculation": ["r²SCAN+D4 single point, 4 runs (3 atoms): from 2 s (448 k-points, spin-polarised) to 3 s (1,210 k-points, spin-polarised, light settings) on 4 vCPUs, summing to 9 s.", "r²SCAN+D4 relaxation, 2 runs (3 atoms): 6 s (1,584 k-points, 6 steps) and 11 s (8,379 k-points, 5 steps) on 4 vCPUs (AMD EPYC).", "r²SCAN+D4 single point with band energies (3 atoms, 1,859 k-points, bands at 500 k-points): 2 s on 4 vCPUs (AMD EPYC).", "Together these used 1.9 vCPU-minutes."]}}